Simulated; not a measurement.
{"formula": "Dy6Co2Ga", "space_group": "Immm", "property": "electric field gradients and quadrupole couplings", "method": {"name": "r²SCAN", "program": "our DFT code", "known_error": "In our tests on 74 crystals, none a known magnet or with a U, 83 quadrupole couplings lay typically 10% from the measured ones, but small ones can be far off, and in four salts with nearly degenerate d orbitals Fe's Mössbauer splittings were mostly 1.6 to 3 times too large."}, "notes": ["The gradients are for atoms at rest. Vzz is the tensor's principal value of largest size. A coupling is the size of eQVzz/h, for the isotope's tabulated quadrupole moment Q (Stone, IAEA, INDC(NDS)-0833, 2021). A site's number counts its element's sites in the structure's order.", "The gradients are those of the magnetic state, whose order, uneven filling of the orbitals or slight distortion can give a site a gradient or an asymmetry that the structure's symmetry forbids. Where it makes a site's atoms differ, the largest is given. An NQR line leaves out the hyperfine field of that order, which would split it.", "In our tests on five metals of lanthanides with 4f in the core, each relaxed in both codes, our DFT code's and VASP's gradients at atoms other than the lanthanide and Pt differed by up to a quarter, and small ones and their asymmetries by more.", "Any hyperfine field from the 4f moments of Dy is left out.", "The remaining notes are on the crystal's structure and ground state.", "Dy is calculated as trivalent, with its 4f electrons held in the core, so their moment and levels are left out. Its PAW file is pslibrary's, regenerated with an added f projector that was set by agreement with VASP.", "r²SCAN puts the magnetic metals Cr, Fe and Co too low in energy beside many of their compounds, so one that has been made can seem unstable, most of all where that element is among its competing phases.", "r²SCAN can give a metal moments that are too large, or that the real one lacks, and can choose the wrong order."], "caution": "Some of these results are doubtful; see the notes after them.", "values": {"sites": {"Dy1": {"Vzz_1e21_V_per_m2": null}, "Dy2": {"Vzz_1e21_V_per_m2": null}, "Dy3": {"Vzz_1e21_V_per_m2": null}, "Co1": {"Vzz_1e21_V_per_m2": 4.74, "asymmetry": 0.69, "isotope": "59Co", "quadrupole_coupling_size_MHz": 48.1, "highest_NQR_line_MHz": 9.79}, "Co2": {"Vzz_1e21_V_per_m2": -5.01, "asymmetry": 0.87, "isotope": "59Co", "quadrupole_coupling_size_MHz": 50.8, "highest_NQR_line_MHz": 10.0}, "Ga1": {"Vzz_1e21_V_per_m2": -2.59, "asymmetry": 0.43, "Vzz_axis": "along c", "isotope": "69Ga", "quadrupole_coupling_size_MHz": 10.7, "highest_NQR_line_MHz": 5.52}, "Ga2": {"Vzz_1e21_V_per_m2": 1.39, "asymmetry": 0.81, "Vzz_axis": "along b (towards a neighbouring Co)", "isotope": "69Ga", "quadrupole_coupling_size_MHz": 5.76, "highest_NQR_line_MHz": 3.17}}}, "structure": {"cell": {"a": 9.192, "b": 9.578, "c": 9.776}, "sites": [["Dy", "8l", 0, 0.3044, 0.2391], ["Dy", "8m", 0.1876, 0, 0.1725], ["Dy", "8n", 0.2799, 0.3207, 0], ["Co", "4g", 0, 0.1632, 0], ["Co", "4i", 0, 0, 0.3875], ["Ga", "2b", 0, 0.5, 0.5], ["Ga", "2d", 0.5, 0, 0.5]], "relaxed_in": "r²SCAN", "starting_structure": "a calculated one from the Materials Project"}, "ground_state": {"method": "r²SCAN", "program": "our DFT code", "energy_above_hull_meV_per_atom": 12, "magnetic_order_without_4f_moments": "antiferromagnetic"}, "notes_on_the_results": {"notes": ["In 10²¹ V/m², Vzz comes out as +13.5 (asymmetry 0.71) at Dy1, +2.99 (asymmetry 0.05) at Dy2 and −17.9 (asymmetry 0.06) at Dy3. That isn't given as a value, since the 4f electrons are frozen as a round shell, which leaves out their own gradient.", "By Löwdin's projections, Ga1's p orbital along the axis of Vzz holds 0.92 electrons, and the two across it 0.91 each on average; Ga2's p orbital along the axis of Vzz holds 0.84 electrons, and the two across it 0.89 each on average. These counts move charge from anions to cations, so they compare only between sites with like neighbours, and to about 0.03 electron. In our tests an imbalance of under 0.2 electron followed the gradient poorly.", "At Co1 and Co2, a coarser mesh of k-points may change the gradient by up to a quarter, or by 0.04 × 10²¹ V/m² where it is small.", "Where the asymmetry is near 1, Vzz's sign and axis say little."]}, "run_times": {"this_property": ["Our DFT code, r²SCAN single point with electric field gradients, 4 runs (36 atoms, spin-polarised): from 2.6 min (72 k-points) to 15 min (128 k-points) on 16 vCPUs (AMD EPYC), summing to 34 min.", "Our DFT code, r²SCAN single point, 2 runs (36 atoms, 108 k-points, spin-polarised): 8.3 to 9.1 min each on 16 vCPUs (AMD EPYC).", "Together these used 14 vCPU-hours."]}}